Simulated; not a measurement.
{"molecule": "GaOI", "what": "The cross section and rate for the ionisation of iodooxogallium by electrons, with its polarisability, in the gas", "formula": "GaIO", "about": "Each species is calculated as one molecule in vacuum, in its lowest form found. Molecules are chosen to fill series, and some have never been made.", "series": ["The ions of MOI, in the gas", "The ions of Ga(O)X, in the gas"], "method": {"structure": "The lowest form found of the neutral, a singlet, from starts that the learned potential OrbMol-v2 proposed. It was relaxed in ωB97X-D3(BJ), in PySCF.", "cross_section": "The binary-encounter-Bethe (BEB) model of Kim and Rudd (Phys. Rev. A 50, 3954), a formula with no fitted constant, on the binding and kinetic energies of Hartree–Fock orbitals from PySCF 2.15.1. Those are in def2-TZVP. The level with the largest share (81%) of the orbital that ωB97X-D3(BJ)'s ion lacks is moved to ωB97M-V's vertical ionisation energy, as is any that lies above that, and the others keep Hartree–Fock's energies, which are often too deep. The rates depend strongly on those levels, so they're rougher than the peak. It's the total over all the ions that a collision gives, but leaves out excitation followed by autoionisation. Orbitals of like energies are listed together. Atoms beyond Ne have that basis uncontracted, and SBKJC core potentials, after Huo and Kim (Chem. Phys. Lett. 319, 576). Ionisation from those cores is left out.", "on_G₀W₀'s_levels": "The same sum, on ωB97X-D3(BJ)'s orbitals in that basis, with their binding energies from PySCF's G₀W₀ (density-fitted, by analytic continuation), and with no level moved. Each estimates a band of the photoelectron spectrum, without spin–orbit coupling, though beyond about 20 eV a real band often breaks up into satellites. Levels that DFT puts deeper than 40 eV only keep DFT's energies, and are marked so. A level's make-up is Löwdin's, in the free atoms' orbitals.", "dipole_and_polarisability": "ωB97M-V without its VV10 term, in PySCF, with all electrons in x2c-TZVPPall and diffuse functions. The polarisability is the electronic part alone, from the dipole in small static fields."}, "checks_against_measurements": ["On 13 measured peak cross sections of main-group molecules (etchants, CO2 and halides of Si, Ga, Ge and Sn), BEB on Hartree–Fock's levels is off by a mean of 1.54 Å² (20.6%), and it misses the limits that were set beforehand (20% in values, 50% in their differences, and 85% of those with the right sign). Its mean signed error is -9.8%, and its largest is 3.71 Å². Its differences between related molecules are 38% off, and 10 of the 11 that are clearly not zero have the right sign. On those 13, BEB on G₀W₀'s levels is off by 22.7%, and misses the limits too. On 7 more (alcohols, oxides of nitrogen and C2H2), which are too few to judge, the two are off by 12.5% and 20.6%, or 16.1% and 19.5% with a rough value for SiMe4.", "The rates, and the cross sections away from the peak, aren't checked.", "On 240 measured photoelectron bands up to 20 eV, of 50 small closed-shell molecules with no metal (matched in order), G₀W₀ is off by a mean of 0.24 eV (1.6%) and at most 1.0 eV, which passes the limit of 3% that was set beforehand. On 58 measured first bands of closed shells, many with heavy atoms, G₀W₀ is off by a mean of 0.15 eV (1.3%) and at most 0.5 eV, which passes the limit of 3% that was set beforehand. Radicals' aren't checked.", "On 16 measured polarisabilities (of hydrides, halides, three metallocenes and OsO4), ωB97M-V is off by a mean of 0.31 Å³ (3.6%), which passes the limit of 6% that was set beforehand, as do its trends. It had no case like this one, so this counts as unchecked."], "vertical_ionisation_energy_eV": {"ωB97M-V": 9.75, "PBE0-D3(BJ)": 9.68, "r²SCAN-D4": 9.76, "B2GP-PLYP-D3(BJ)": 9.98, "CCSD(T)": 10.01}, "Hartree–Fock_orbitals_[binding_eV,kinetic_eV,electrons]": [[11.2, 46.3, 4, "moved to the ionisation energy"], [12.0, 24.2, 4], [12.2, 46.9, 2], [15.1, 25.9, 2], [25.7, 15.3, 2], [30.8, 178.1, 2], [33.5, 352.5, 8], [34.7, 241.3, 2], [124.7, 166.7, 6], [180.7, 88.6, 2], [557.9, 794.7, 2]], "BEB_cross_section_Å²": {"10 eV": 0.052, "12 eV": 0.511, "15 eV": 1.93, "20 eV": 4.13, "30 eV": 6.73, "50 eV": 8.76, "70 eV": 9.14, "100 eV": 8.83, "200 eV": 7.07, "500 eV": 4.31, "1000 eV": 2.69}, "its_peak": {"eV": 71, "Å²": 9.14}, "BEB_rate_coefficient_for_Maxwellian_electrons_m³_per_s": {"kT = 2 eV": {"value": 3.1e-16, "with_the_methods'_highest_and_lowest_ionisation_energies": [2.8e-16, 3.3e-16]}, "kT = 3 eV": {"value": 2.5e-15, "with_the_methods'_highest_and_lowest_ionisation_energies": [2.3e-15, 2.5e-15]}, "kT = 5 eV": {"value": 1.5e-14, "with_the_methods'_highest_and_lowest_ionisation_energies": [1.4e-14, 1.5e-14]}, "kT = 10 eV": {"value": 7e-14, "with_the_methods'_highest_and_lowest_ionisation_energies": [6.8e-14, 7.1e-14]}}, "on_G₀W₀'s_levels": {"G₀W₀_levels_[binding_eV,kinetic_eV,electrons,make-up]": [[10.1, 56.0, 4, "78% O 2p"], [11.5, 17.0, 4, "81% I 5p"], [11.5, 50.1, 2, "62% O 2p, 25% I 5p"], [14.4, 26.2, 2, "44% I 5p, 31% Ga 4s"], [22.5, 34.9, 2, "78% I 5s"], [25.5, 226.2, 2, "51% Ga 3d, 34% O 2s"], [27.8, 354.3, 8, "100% Ga 3d"], [28.8, 175.6, 2, "46% O 2s, 42% Ga 3d"], [106.7, 165.6, 6, "100% Ga 3p", "DFT's"], [157.6, 87.9, 2, "99% Ga 3s", "DFT's"], [522.0, 794.0, 2, "100% O 1s", "DFT's"]], "BEB_cross_section_Å²": {"12 eV": 0.508, "15 eV": 2.07, "20 eV": 4.37, "30 eV": 7.11, "50 eV": 9.21, "70 eV": 9.58, "100 eV": 9.25, "200 eV": 7.45, "500 eV": 4.58, "1000 eV": 2.87}, "its_peak": {"eV": 70, "Å²": 9.58}, "BEB_rate_coefficient_for_Maxwellian_electrons_m³_per_s": {"kT = 2 eV": 3.1e-16, "kT = 3 eV": 2.5e-15, "kT = 5 eV": 1.6e-14, "kT = 10 eV": 7.4e-14}, "agreement": "Its first level, at 10.13 eV, is 4% above ωB97M-V's vertical ionisation energy without its spin–orbit shift. Its peak is 5% above that on Hartree–Fock's levels, and its rate at kT = 3 eV is 2% above theirs."}, "in_ωB97M-V": {"dipole_moment_D": 4.73, "mean_polarisability_Å³": 9.75}, "atoms_in_ωB97X-D3(BJ)_Å": "Ga 0.000 0.000 0.000; O -1.345 0.442 0.834; I 1.960 -0.640 -1.214", "run_times": ["ωB97X-D3(BJ) relaxations of a neutral species, with its vibrations, and its single points in four functionals and with spin–orbit coupling, and its ions at that structure, its Hartree–Fock orbitals and its dipole in small fields, in PySCF (3 atoms): 154 s on 4 vCPUs (AMD EPYC).", "ωB97X-D3(BJ) single points of a neutral and its cation, with the neutral's Hartree–Fock orbitals and G0W0 levels, in PySCF (3 atoms): 36 s on 4 vCPUs (AMD EPYC)."]}